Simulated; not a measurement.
{"formula": "Ag2SnGeS4", "space_group": "Pmn2_1", "property": "point defect", "of": {"defect": "Sr on Ag's site"}, "method": {"name": "r²SCAN supercell at one k-point, searched from several starting structures in PBEsol, corrected for its size, and set against HSE06's band edges", "program": "VASP 6.6.1, with our DFT code for the band edges and the permittivity, and pydefect 0.10.1 for the correction"}, "notes": ["Charges from +1 to −1 were calculated, in a supercell of 64 atoms whose images lie 12.5 Å apart. There, at one mean-value k-point, away from Γ, VASP relaxed twelve defect structures with PBEsol, and then, with r²SCAN, the best at each charge that the defect held. A relaxation stops, often at its first step in the second functional, once it is predicted to gain under 4 meV more in the first or 8 meV in the second, and that gain is counted. One that runs out of steps may have up to 50 meV left. The size correction (after Kumagai and Oba) uses a static permittivity of 10 to 25 by axis.", "The band edges are HSE06's, by our DFT code, 2.2 eV apart. Aligned by the mean electrostatic potential, HSE06's valence-band top lies 0.27 eV below r²SCAN's, and its conduction-band bottom 0.15 eV above r²SCAN's, whose gap is 1.77 eV with the supercell's settings. These values leave out spin–orbit coupling, which narrows the ground state's gap by 0.02 eV. Unless it is said below, a deep level stays put while those edges move, so its depth changes by that edge's shift.", "This Sr has its usual valence at a charge of +1, so at −1 the last electrons may be trapped on the host's atoms beside it. Only the nearest neighbours are listed, so longer bonds may be left out.", "The remaining notes are on the crystal's structure and ground state.", "r²SCAN puts Cu's and Ag's filled d levels too high, so such a compound's gap is typically 0.6 to 1.1 eV too narrow, and can close."], "caution": "Some of these results are doubtful; see the notes after them.", "structure": {"cell": {"a": 9.177, "b": 6.549, "c": 6.229}, "sites": [["Ag", "4b", 0.2464, 0.2007, 0], ["Sn", "2a", 0, 0.7357, 0.0324], ["Ge", "2a", 0, 0.3385, 0.4964], ["S", "2a", 0, 0.347, 0.1324], ["S", "2a", 0, 0.663, 0.6123], ["S", "4b", 0.2037, 0.1863, 0.5945]], "relaxed_in": "r²SCAN", "starting_structure": "a calculated one from the Alexandria database"}, "values": {"stable_charges": null, "transition_levels": null, "formation_energy_with_fermi_level_at_valence_band_top_eV": null, "formation_energy_with_fermi_level_in_mid_gap_eV": null}, "ground_state": {"method": "r²SCAN", "program": "our DFT code", "energy_above_hull_meV_per_atom": 11, "magnetic_order": "none"}, "notes_on_the_results": {"notes": ["The defect's levels aren't settled, since at a charge of −1 the whole cell rearranged. Started from the same rearrangement, the perfect supercell gains nothing that matters in PBEsol, so the rearrangement is the defect's own, and reaches too far for this cell.", "The study goes on without counting those runs of the defect, so none of the numbers below is settled. As the Fermi level rises through the gap, the defect's charge goes from +1 to −1. (+1/−1) lies 1.72 eV above the valence-band top and 0.47 eV below the conduction-band bottom. It takes more than one electron at once (negative U), and there the charge 0 lies 0.43 eV higher by a hydrogen-like estimate. A missing state could only deepen the donor level.", "At a charge of +1, it has 5 S at 2.86 to 3.07 Å, where Ag had 4 S at 2.56 to 2.64 Å, and lies 0.4 Å off the site. At a charge of −1, it has 5 S at 2.86 to 3.20 Å, where Ag had 4 S at 2.56 to 2.64 Å, and one S atom has moved 1.2 Å off its site.", "Formation energy, not settled: 1.15 eV with the Fermi level in mid-gap (0.05 eV at the valence-band top and 1.30 eV at the conduction-band bottom), under the conditions of growth that favour the defect most, with chemical potentials, counted from the elements at 0 K, of −4.72 eV for Sr and 0.00 eV for Ag, in equilibrium with elemental Ag, solid SnS from the Materials Project, solid SnGeS₃ from the Materials Project, solid Ag₂GeS₃ from our own calculations and solid SrAg₂GeS₄ from OQMD. These energies put the crystal 11 meV per atom above its competing phases of other formulas, which is within the functional's error, so it is taken as level with them, which narrows the chemical potentials' range or fixes them.", "At a charge of −1 at least one starting structure didn't settle, or rearranged the whole cell, and is left out.", "These further numbers aren't settled. Another state at a charge of −1 isn't counted, since the whole cell rearranged. If it is counted, then by r²SCAN's own states, at +1 and −1, (+1/−1) lies 0.61 eV below the conduction-band bottom."], "on_the_method": {"known_error": "Twenty donors' levels were 0.15 eV from measured ones on average, but the seven deeper than 0.1 eV were 0.4 off and the worst 1.4; formation energies were 0.5 eV off for Schottky and Frenkel pairs, nearly all in halides, and a like calculation of neutral oxygen vacancies was 0.8 eV off."}}, "run_times": {"this_property": ["Our DFT code, r²SCAN single point (16 atoms, 24 k-points): 12 s on 4 vCPUs (AMD EPYC).", "Our DFT code, HSE06 single point with band energies (16 atoms, 24 k-points, bands at 9 k-points): 3.4 min on 16 vCPUs (AMD EPYC).", "Our DFT code, r²SCAN single point with band energies (16 atoms, 64 k-points, bands at 4 k-points): 21 s on 4 vCPUs (Intel Xeon).", "Our DFT code, r²SCAN DFPT Γ-point phonons, permittivity and Born charges with their ground state (16 atoms, 36 k-points, 567-point k-mesh for the density and further k-points of its own for the field's response): 5.6 min on 16 vCPUs (AMD EPYC).", "pydefect, finite-size charge corrections, 12 runs: 2 to 3 s each on 4 vCPUs (AMD EPYC), summing to 26 s.", "Its runs, timed or not, include those on the perfect crystal, and any on an element, but not those behind its hull of competing phases."]}}